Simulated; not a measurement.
{"formula": "C28H12F4N4O2S2", "space_group": "P-1", "property": "spin–orbit splittings at the band edges", "method": {"name": "r²SCAN with spin–orbit coupling", "program": "dft", "known_error": "In our tests on 11 semiconductors with no atom heavier than tellurium, r²SCAN's split-off energies were typically 5% under the measured ones (in Carrier and Wei, arXiv:cond-mat/0403409), while its gaps are usually too narrow, and its spin splittings have had only one test against measurement (Sakano et al., arXiv:1205.3005)."}, "notes": ["The bands, and so the gap, were made self-consistent with spin–orbit coupling, with no atom moved.", "The crystal has an inversion, which with time reversal keeps every level twofold, so no band's spins are split.", "Coordinates of k are in the reciprocal axes of the conventional cell."], "caution": "The crystal's structure or ground state is in some doubt; see the notes after the results.", "structure": {"cell": {"a": 6.832, "b": 7.852, "c": 11.515, "alpha": 70.54, "beta": 84.83, "gamma": 74.28}, "sites": [["C", "2i", 0.0022, 0.2368, 0.2734], ["C", "2i", 0.0288, 0.5415, 0.6104], ["C", "2i", 0.0541, 0.5807, 0.7172], ["C", "2i", 0.0602, 0.3177, 0.4997], ["C", "2i", 0.0883, 0.3567, 0.6027], ["C", "2i", 0.1349, 0.441, 0.8281], ["C", "2i", 0.2565, 0.8968, 0.9849], ["C", "2i", 0.3349, 0.5978, 0.1358], ["C", "2i", 0.3522, 0.67, 0.2281], ["C", "2i", 0.3892, 0.4026, 0.1575], ["C", "2i", 0.4292, 0.5444, 0.3424], ["C", "2i", 0.4593, 0.5795, 0.4515], ["C", "2i", 0.4705, 0.2782, 0.2687], ["C", "2i", 0.4917, 0.3485, 0.3618], ["H", "2i", 0.1568, 0.9652, 0.0445], ["H", "2i", 0.1961, 0.9557, 0.8918], ["H", "2i", 0.307, 0.8185, 0.2145], ["H", "2i", 0.3663, 0.3541, 0.0834], ["H", "2i", 0.409, 0.9155, -0.0136], ["H", "2i", 0.485, 0.8708, 0.7166], ["O", "2i", 0.2667, 0.7021, 0.0215], ["N", "2i", 0.046, 0.0924, 0.2584], ["N", "2i", 0.1999, 0.3328, 0.9212], ["S", "2i", 0.4121, 0.7818, 0.4906], ["F", "2i", 0.1221, 0.1416, 0.5015], ["F", "2i", 0.177, 0.2163, 0.6994]], "relaxed_in": "r²SCAN+rVV10", "starting_structure": "a measured one from the Crystallography Open Database"}, "values": {"r²SCAN_gap_without_the_coupling_eV": 0.37, "r²SCAN_gap_with_the_coupling_eV": 0.38, "valence_top_at": "zone-boundary point k = (0, 0.5, 0.5)", "conduction_bottom_at": "Γ", "valence_spin_splitting_meV": 0, "valence_spin_splitting_coefficient_α_eV_Å": 0, "conduction_spin_splitting_meV": 0, "conduction_spin_splitting_coefficient_α_eV_Å": 0}, "ground_state": {"method": "r²SCAN+rVV10", "program": "dft", "energy_above_hull_meV_per_atom": 408, "magnetic_order": "none"}, "notes_on_the_results": {"notes": ["Without the coupling, neither edge is a threefold level that lies clear of the other bands, so no split-off energy is given.", "The remaining notes are on the crystal's structure and ground state.", "Its volume ends 7% smaller than in the measured structure from which it began. The calculation leaves out thermal and zero-point expansion.", "In r²SCAN+rVV10, a gap as narrow as this crystal's is often half the real one, or less."]}, "run_times": {"this_property": ["r²SCAN single point, 2 runs (52 atoms): 14 s (18 k-points) and 29 s (90 k-points) on 16 vCPUs (Intel Xeon).", "r²SCAN single point with band energies, 2 runs (52 atoms, 60 k-points): 15 s (bands at 31 k-points) and 75 s (bands at 155 k-points) on 16 vCPUs.", "r²SCAN+SOC single point with band energies (52 atoms, 32 k-points, with a search for the band edges over many further k-points): 44 s on 16 vCPUs (AMD EPYC).", "Together these used 47 vCPU-minutes."]}}